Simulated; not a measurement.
{"formula": "La2AgGaSe5", "space_group": "Cmc2_1", "property": "electric field gradients and quadrupole couplings", "method": {"name": "r²SCAN+rVV10", "program": "dft", "known_error": "In our tests on 74 crystals, 83 quadrupole couplings of various elements lay typically 10% from the measured ones, and within 25% four times in five, though small ones can be far off."}, "notes": ["The gradients are for atoms at rest. Vzz is the tensor's principal value of largest size. A coupling is the size of eQVzz/h, for the isotope's tabulated quadrupole moment Q (Stone, IAEA, INDC(NDS)-0833, 2021). A site's number counts its element's sites in the structure's order.", "The remaining notes are on the crystal's structure and ground state.", "r²SCAN+rVV10 puts Cu's and Ag's filled d levels too high, so such a compound's gap is typically 0.6 to 1.1 eV too narrow, and can close."], "caution": "Some of these results are doubtful; see the notes after them.", "values": {"sites": {"Ag": {"Vzz_1e21_V_per_m2": 2.15, "asymmetry": 0.35}, "La1": {"Vzz_1e21_V_per_m2": 4.29, "asymmetry": 0.05, "isotope": "139La", "quadrupole_coupling_size_MHz": 21.4, "highest_NQR_line_MHz": 4.58}, "La2": {"Vzz_1e21_V_per_m2": 9.24, "asymmetry": 0.77, "isotope": "139La", "quadrupole_coupling_size_MHz": 46.0, "highest_NQR_line_MHz": 9.24}, "Ga": {"Vzz_1e21_V_per_m2": -1.57, "asymmetry": 0.55, "Vzz_axis": "at 15° to its shortest bond (to Se)", "isotope": "69Ga", "quadrupole_coupling_size_MHz": 6.49, "highest_NQR_line_MHz": 3.4}, "Se1": {"Vzz_1e21_V_per_m2": -23.5, "asymmetry": 0.9}, "Se2": {"Vzz_1e21_V_per_m2": -5.62, "asymmetry": 0.24}, "Se3": {"Vzz_1e21_V_per_m2": 16.8, "asymmetry": 0.04}, "Se4": {"Vzz_1e21_V_per_m2": 2.29, "asymmetry": 0.78}, "Se5": {"Vzz_1e21_V_per_m2": 12.9, "asymmetry": 0.03}}}, "structure": {"cell": {"a": 4.09, "b": 18.306, "c": 11.898}, "sites": [["Ag", "4a", 0, 0.2245, 0], ["La", "4a", 0, 0.1214, 0.3393], ["La", "4a", 0, 0.1277, 0.7219], ["Ga", "4a", 0, 0.4315, 0.5717], ["Se", "4a", 0, 0.0409, 0.9642], ["Se", "4a", 0, 0.2909, 0.348], ["Se", "4a", 0, 0.3157, 0.6658], ["Se", "4a", 0, 0.3671, 0.0267], ["Se", "4a", 0, 0.4979, 0.748]], "relaxed_in": "r²SCAN+rVV10", "starting_structure": "a calculated one from the Alexandria database"}, "ground_state": {"method": "r²SCAN+rVV10", "program": "dft", "energy_above_hull_meV_per_atom": 25, "magnetic_order": "none"}, "notes_on_the_results": {"notes": ["By Löwdin's projections, Ga's p orbital along the axis of Vzz holds 0.59 electrons, and the two across it 0.60 each on average. These counts move charge from anions to cations, so they compare only between sites with like neighbours, and to about 0.03 electron. In our tests an imbalance of under 0.2 electron followed the gradient poorly.", "Where the asymmetry is near 1, Vzz's sign and axis say little."]}, "run_times": {"this_property": ["r²SCAN+rVV10 single point with electric field gradients (18 atoms, 80 k-points): 20 s on 16 vCPUs (AMD EPYC).", "r²SCAN+rVV10 single point (18 atoms, 80 k-points): 30 s on 16 vCPUs (AMD EPYC).", "Together these used 13 vCPU-minutes."]}}